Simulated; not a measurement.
{"formula": "Sb2Te3", "space_group": "R-3m", "property": "Seebeck coefficient against doping and temperature", "of": {"carriers": "electrons"}, "method": {"name": "Boltzmann equation at a constant relaxation time, on HSE06's bands with spin–orbit coupling, as our own script fitted them to its levels and r²SCAN's", "program": "The DFT code and BoltzTraP2 26.3.1", "known_error": "In our tests on five undoped semimetals at 300 K, it had the wrong sign in two, and missed the measured coefficients by 8 to 79 μV/K, while it gave another, Fe₂VAl, a false gap of about 1 eV. In our tests on 16 doped crystals with gaps under 1 eV in r²SCAN, it missed 66 measured coefficients by 20 μV/K in the median, and nine in ten by under 70. Our checks add no k-points between the lines that a note describes, so a value can occasionally be off by several times what they show, above all where many bands cross near an edge, as in a supercell. The valence and conduction bands come so close near the Fermi level that the interpolation may not follow them, which our checks wouldn't show. That can put the mean conductivities about 10% off, the first set's mean coefficients about 10% or 10 μV/K, whichever is more, and the other values perhaps further."}, "notes": ["Each mass is that of one parabolic band with as many electrons and the same conductivity or Seebeck coefficient. Those are of the electrons alone, and count the undoped crystal's own among them.", "The values without an axis are for grains of all orientations side by side.", "While one sign of carrier conducts, the coefficient depends on how the relaxation time changes with energy, and not on its length. The second set of values has scattering in proportion to the density of states, which in doped crystals missed measurements by more, nearly always falling short, and sometimes had the wrong sign.", "Doping only moves the Fermi level in the static crystal's bands, which is crude at 10²¹ per cm³. Phonon drag and polarons are left out, and whether the crystal can be so doped or so heated isn't calculated.", "The remaining notes are on the crystal's structure and ground state.", "The ground state's two gaps alone don't show whether spin–orbit coupling has inverted the bands.", "Without spin–orbit coupling, a narrow gap in r²SCAN+rVV10 of a compound of Sb, Te, Hg or Tl can be too wide as well as too narrow.", "With spin–orbit coupling a gap in r²SCAN+rVV10 is usually too narrow, unless the bands are inverted, so it needn't be nearer the real one than the gap without."], "caution": "Some of these results are doubtful; see the notes after them.", "structure": {"cell": {"a": 4.284, "c": 31}, "sites": [["Sb", "6c", 0, 0, 0.3971], ["Te", "3a", 0, 0, 0], ["Te", "6c", 0, 0, 0.2148]], "relaxed_in": "r²SCAN+rVV10", "starting_structure": "a measured one from the Crystallography Open Database"}, "values": {"net_doping_per_cm3": [1e+18, 1e+19, 1e+20, 1e+21], "seebeck_coefficient_microvolt_per_K": {"300 K": [-182, -107, -55, null], "600 K": [-21, -167, -105, null], "900 K": [18, -63, -157, null]}, "seebeck_coefficient_with_scattering_by_density_of_states_microvolt_per_K": {"300 K": [null, -5, -24, null], "600 K": [null, null, -19, null], "900 K": [-16, null, -22, null]}, "seebeck_coefficient_by_axis_microvolt_per_K": {"a": {"300 K": [-184, -106, -53, null], "600 K": [-44, -170, -102, null], "900 K": [-8, -82, -151, null]}, "c": {"300 K": [null, -129, -80, null], "600 K": [246, -98, -164, null], "900 K": [217, 120, -241, null]}}, "conductivity_over_relaxation_time_1e18_per_ohm_m_s": {"300 K": [0.41, 2.4, 13, null], "600 K": [1.1, 2.1, 12, null], "900 K": [3.3, 3.5, 11, null]}, "conductivity_over_relaxation_time_by_axis_1e18_per_ohm_m_s": {"a": {"300 K": [0.59, 3.4, 18, null], "600 K": [1.6, 3.0, 17, null], "900 K": [4.4, 4.8, 16, null]}, "c": {"300 K": [0.038, 0.24, 1.7, null], "600 K": [0.27, 0.28, 1.9, null], "900 K": [1.1, 0.99, 2.4, null]}}, "undoped_seebeck_coefficient_microvolt_per_K": {"300 K": -22, "600 K": 22, "900 K": 28}, "undoped_seebeck_coefficient_with_scattering_by_density_of_states_microvolt_per_K": {"300 K": null, "600 K": -8, "900 K": -15}, "undoped_seebeck_coefficient_by_axis_microvolt_per_K": {"a": {"300 K": null, "600 K": -4, "900 K": 1}, "c": {"300 K": null, "600 K": 284, "900 K": 226}}, "undoped_conductivity_over_relaxation_time_1e18_per_ohm_m_s": {"300 K": null, "600 K": 1.1, "900 K": 3.3}, "undoped_conductivity_over_relaxation_time_by_axis_1e18_per_ohm_m_s": {"a": {"300 K": null, "600 K": 1.5, "900 K": 4.4}, "c": {"300 K": null, "600 K": 0.3, "900 K": 1.2}}, "undoped_carriers_of_each_sign_per_cm3": {"300 K": 2.4e+17, "600 K": 2.8e+18, "900 K": 1.2e+19}, "fermi_level_above_the_conduction_band_bottom_eV": {"300 K": [0.01, 0.1, 0.26, null], "600 K": [-0.01, 0.06, 0.24, null], "900 K": [0.0, 0.03, 0.2, null]}, "conductivity_mass_in_electron_masses": {"300 K": [0.076, 0.12, 0.22, null], "600 K": [0.13, 0.15, 0.24, null], "900 K": [0.2, 0.2, 0.26, null]}, "seebeck_mass_in_electron_masses": {"300 K": [0.11, 0.18, 0.4, null], "600 K": [0.21, 0.25, 0.41, null], "900 K": [0.35, 0.36, 0.51, null]}, "highest_power_factor_over_relaxation_time_1e10_W_per_m_K2_s": {"300 K": 12, "600 K": 41, "900 K": 81}, "doping_at_that_power_factor_per_cm3": {"300 K": 5e+20, "600 K": 6e+20, "900 K": 7e+20}, "seebeck_coefficient_at_that_power_factor_microvolt_per_K": {"300 K": -52, "600 K": -90, "900 K": -118}, "with_a_coefficient_of_at_least_100_microvolt_per_K": {"highest_power_factor_over_relaxation_time_1e10_W_per_m_K2_s": {"300 K": 2.9, "600 K": 13}, "doping_at_that_power_factor_per_cm3": {"300 K": 1e+19, "600 K": 1e+20}, "seebeck_coefficient_at_that_power_factor_microvolt_per_K": {"300 K": -101, "600 K": -101}}, "gap_of_these_bands_eV": 0.04}, "ground_state": {"method": "r²SCAN+rVV10", "program": "dft", "energy_above_hull_meV_per_atom": 0, "magnetic_order": "none"}, "notes_on_the_results": {"notes": ["The bands are r²SCAN's, corrected by a fit to HSE06's own levels at 48 k-points. Near the edges the fit misses a point that is left out of it by about 7 meV, on average.", "The bands have a gap of 0.04 eV, against a gap of 0.09 eV in r²SCAN with spin–orbit coupling. A narrow gap or an overlap can change much with the method, and these results with it. HSE06 was made self-consistent on a thin k-mesh, which can widen a narrow gap by about 0.05 eV.", "Within 0.3 eV of their bottom, the conduction bands have minima at Γ (one valley).", "The sums count the calculated bands' states within 1.2 eV of the band edges, with BoltzTraP2's limit on the Fermi function's argument (fd._FD_XMAX) set to 60. For the second set, our script finds the mean squared velocity at each energy in bins of 0.005 meV, on up to eight randomly shifted k-meshes.", "BoltzTraP2 interpolated the bands from 856 k-points that symmetry leaves distinct, and misses further points near the edges by about 4 meV. The crystal's lattice planes lie up to 10.3 Å apart, so each k-point near a band edge was put on a line of 16 across the zone, at right angles to those planes. As a check, the sums were repeated with lines of half as many, and with a Fourier series that is smoother from one line to the next, and on a coarser mesh of the interpolated bands, each time with other random shifts. That changes the given tables of Seebeck coefficients and conductivities by 5% or less, with a coefficient's size taken as at least 86 μV/K and at most 500. Any that it changes by over 5%, or doesn't give, is null, as is an axis's coefficient wherever its conductivity is. So is any mass or power factor that rests on one, or itself changes by over 10%, or whose best doping isn't settled.", "The undoped crystal's own electrons and holes change the coefficient by 10 μV/K or more up to 10¹⁸ per cm³ at 300 K, up to 10¹⁹ at 600 K and up to 10¹⁹ at 900 K, and the second set's often at heavier doping and lower temperature too. Those values, of which some even have their sign reversed, hang on the gap, and on giving electrons and holes the same relaxation time.", "The undoped values hang on the gap, and the coefficient above all on the assumption that electrons and holes have the same relaxation time. At 600 and 900 K the two sets disagree even in its sign, so the bands alone don't settle it.", "A Seebeck coefficient is also null where the Fermi level would lie over 0.5 eV beyond the gap, which wasn't calculated.", "The highest power factor is sought among the dopings of 10¹⁷ to 10²¹ per cm³ that give the coefficient the carriers' own sign, and leave the Fermi level within 0.5 eV of the gap. At 300, 600 and 900 K it is still rising at one of those limits. At 300 and 600 K its coefficient is under 100 μV/K in size, so the carriers' own conduction of heat would leave a poor thermoelectric.", "The remaining notes are on the crystal's structure and ground state.", "Learned potentials relaxed some other structures of this formula and put them higher, and DFT didn't calculate them, so one may still be lower."]}, "run_times": {"this_property": ["r²SCAN single point, 2 runs (5 atoms): 2 s (64 k-points) and 6 s (338 k-points) on 4 vCPUs (Intel Xeon).", "r²SCAN single point with band energies, 4 runs (5 atoms, 169 k-points): from 6 s (bands at 22 k-points) to 12 s (bands at 88 k-points) on 4 vCPUs (Intel Xeon), summing to 31 s.", "r²SCAN+SOC single point with band energies, 9 runs (5 atoms, 121 k-points): from 15 s (bands at 42 k-points) to 95 s (bands at 159 k-points) on 16 vCPUs, summing to 7.0 min.", "r²SCAN+SOC single point with band energies (5 atoms, 121 k-points, bands at 8 k-points): 49 s on 4 vCPUs (Intel Xeon).", "Gaussian-process model of a hybrid's correction to the bands, 3 runs: 1 s each on 4 vCPUs (AMD EPYC), summing to 3 s.", "HSE06+SOC single point with band energies, 2 runs (5 atoms, 32 k-points, light settings): 5.1 min (bands at 18 k-points) and 5.7 min (bands at 22 k-points) on 16 vCPUs (AMD EPYC).", "BoltzTraP2, band interpolation and Boltzmann transport, 4 runs (5 atoms, 5 bands): from 25 s to 54 s (both of those: 856 irreducible k-points) on 4 vCPUs (AMD EPYC), summing to 2.7 min.", "BoltzTraP2, band interpolation and search for valleys (5 atoms, 5 bands, 178 irreducible k-points): 13 s on 4 vCPUs (AMD EPYC).", "Together these used 5.0 vCPU-hours."]}}